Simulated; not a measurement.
{"formula": "BaCa(CO3)2", "space_group": "P2_1/m", "property": "dielectric response", "method": {"name": "r²SCAN perturbation theory, at 0 K", "program": "dft", "known_error": "In our tests against measurements, in r²SCAN, electronic permittivities of main-group and closed-shell compounds were typically 4% too high (65 crystals), and static ones under 20 were 4% off (85, mostly measured at room temperature)."}, "notes": ["The indices and the reflectance, at normal incidence, hold well below the gap and above the vibrations, and the polarisability is by Clausius and Mossotti's relation. A single permittivity is a mean over directions, and the single index and the reflectance follow from the mean electronic permittivity. The principal indices are listed lowest first, and the birefringence is their spread.", "Tensors have x along a and y in the plane of a and b, and a Born tensor is that of the atom at its site's listed position, with a row for each direction of the field. An element's sites are numbered in the structure's order.", "The listed frequencies are harmonic, at Γ and transverse, with each degenerate set given once. Stability away from Γ wasn't calculated.", "The remaining notes are on the crystal's structure and ground state.", "The gap in r²SCAN is typically 20 to 30% too narrow, by our tests."], "values": {"static_permittivity": 8.38, "electronic_permittivity": 2.73, "ionic_permittivity": 5.64, "refractive_index": 1.65, "principal_refractive_indices": [1.546, 1.701, 1.707], "birefringence": 0.161, "reflectance_below_the_gap": 0.061, "electronic_polarisability_Å3_per_formula_unit": 11.7, "static_permittivity_tensor": [[7.84, 0, -0.35], [0, 9.57, 0], [-0.35, 0, 7.73]], "electronic_permittivity_tensor": [[2.81, 0, -0.19], [0, 2.91, 0], [-0.19, 0, 2.47]], "born_charges_e": [{"site": "Ba", "mean": 2.62, "tensor": [[2.67, 0, -0.02], [0, 2.75, 0], [-0.14, 0, 2.42]]}, {"site": "Ca", "mean": 2.59, "tensor": [[2.66, 0, -0.19], [0, 2.53, 0], [0.01, 0, 2.57]]}, {"site": "C1", "mean": 2.16, "tensor": [[1.98, 0, -1.49], [0, 3.18, 0], [-1.34, 0, 1.32]]}, {"site": "C2", "mean": 2.21, "tensor": [[3.08, 0, -0.36], [0, 3.14, 0], [-0.47, 0, 0.39]]}, {"site": "O1", "mean": -1.53, "tensor": [[-1.91, 0, 0.65], [0, -1.33, 0], [0.62, 0, -1.36]]}, {"site": "O2", "mean": -1.55, "tensor": [[-2.62, 0, 0.19], [0, -1.18, 0], [0.22, 0, -0.85]]}, {"site": "O3", "mean": -1.62, "tensor": [[-1.34, -0.35, 0.37], [-0.32, -2.29, 0.47], [0.32, 0.43, -1.22]]}, {"site": "O4", "mean": -1.62, "tensor": [[-1.59, 0.46, 0.24], [0.49, -2.26, -0.13], [0.23, -0.17, -1.02]]}], "infrared_active_frequencies_cm-1": [82, 93, 109, 121, 133, 149, 153, 182, 193, 218, 230, 242, 254, 286, 302, 675, 692, 697, 721, 854, 867, 1091, 1096, 1362, 1400, 1466, 1521], "permittivity_that_each_adds": [0.39, 0.72, 0.8, 0.51, 0.01, 0.07, 0.01, 0.83, 0.31, 0.03, 0.12, 0.6, 0.02, 0.48, 0.38, 0.0, 0.01, 0.0, 0.0, 0.01, 0.01, 0.0, 0.0, 0.14, 0.05, 0.12, 0.03], "other_optical_frequencies_cm-1": [72, 73, 88, 103, 115, 131, 155, 165, 167, 178, 199, 206, 226, 233, 265, 273, 290, 312, 683, 687, 697, 713, 855, 867, 1093, 1097, 1385, 1426, 1494, 1524], "highest_polar_longitudinal_frequency_cm-1": 1593}, "measured": ["Measured: highest zone-centre phonon 1511 cm⁻¹ (295 K, Raman scattering).", "Measured: refractive index 1.686 (barytocalcite, at 589 nm, greatest principal value).", "Measured: refractive index 1.525 (barytocalcite, at 589 nm, least principal value)."], "structure": {"cell": {"a": 6.541, "b": 5.249, "c": 8.093, "beta": 106.22}, "sites": [["Ba", "2e", 0.2102, 0.25, 0.3518], ["Ca", "2e", 0.3038, 0.25, 0.8767], ["C", "2e", 0.7478, 0.25, 0.399], ["C", "2e", 0.7531, 0.25, 0.8854], ["O", "2e", 0.6402, 0.25, 0.5086], ["O", "2e", 0.9374, 0.25, 0.8638], ["O", "4f", 0.1923, 0.5382, 0.6538], ["O", "4f", 0.3475, 0.5394, 0.1063]], "relaxed_in": "r²SCAN", "starting_structure": "a calculated one from the Materials Project"}, "ground_state": {"method": "r²SCAN", "program": "dft", "energy_above_hull_meV_per_atom": 0, "magnetic_order": "none"}, "notes_on_the_results": {"notes": ["Of the 5.64 that the ions add to the mean permittivity, 0.83 comes from the vibration at 182 cm⁻¹ (kinetic energy 64% O, 18% Ba and 14% C), 0.80 from that at 109 cm⁻¹ (58% O and 31% Ba) and 0.72 from that at 93 cm⁻¹ (39% Ba, 38% O and 14% Ca). The lowest vibration that adds 0.1 or more is at 82 cm⁻¹ (72% O and 15% Ba), and adds 0.39. The polar vibrations' mean frequency, weighted by what each adds and taken over inverse squares, is 136 cm⁻¹.", "The lowest optical vibration's kinetic energy is 68% Ba and 18% O, and the highest one's 72% C and 28% O.", "The structure's symmetry forbids piezoelectricity.", "The remaining notes are on the crystal's structure and ground state.", "The crystal's relaxation began in space group P2_1 with 20 atoms in the primitive cell, and ended within 0.03 Å of the higher symmetry of space group P2_1/m."]}, "run_times": {"this_property": ["r²SCAN DFPT Γ-point phonons, permittivity and Born charges with their ground state (20 atoms, 36 k-points, further k-points of its own for the field's response): 33 s on 16 vCPUs (AMD EPYC)."]}}